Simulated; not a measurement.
{"step": "Ir(C2H4)* → Ir* + C2H4*", "face": "Ir(111)", "about": "Part of a network of reactions for the thermal atomic layer deposition of Ir on itself. The slab was cut from the crystal at rev-vdW-DF2's lattice (a = 3.859 Å), and is 11.1 Å thick, with its lowest 67% of atoms held. In rev-vdW-DF2's tests of this slab with Cl, CO and an adatom, a finer k-mesh than the energies' moved an energy of adsorption by up to 0.02 eV (1.0%), a wider cell (where the site was the same) by 0.05 eV (2.3%), and more held layers by 0.06 eV (2.9%), where the percentages are of those energies' mean size.", "method": "Plane-wave PAW DFT in our DFT code. rev-vdW-DF2 made the structures and vibrations, from starts that learned potentials proposed, and r²SCAN+rVV10, optB88-vdW and RPBE are single points on those structures. optB88-vdW is close kin to rev-vdW-DF2, so their agreement shows little, and RPBE has no dispersion, so it binds large fragments too weakly. A star marks what is adsorbed. Each fragment is alone in its cell on a clean face, where a film that grows is crowded and rough. Energies are electronic, with no zero-point energy unless they say so. The slab is Ir96, with its lowest 64 atoms held, in a cell of 1.03 nm² by 27.5 Å, with a dipole correction. Its k-mesh is 2×2 shifted for structures and 3×3 shifted for energies, which are extrapolated from a Gaussian smearing of 0.2 eV. Each energy had a search for lower electronic states. rev-vdW-DF2's also tested for a magnet, and the other methods have spin only where it found one. Wavenumbers are with the slab held still, so by the reduced mass the stretch of a bond to one of its atoms is too low, by up to about half where that atom is much the lighter. Reactants and products are each at their lowest found, and apart, from runs that aren't among those timed here. Atoms count as bonded within 1.22 times the sum of their covalent radii plus 0.1 Å, and hollows of different stacking aren't told apart.", "search": "The learned potential PET-MAD began 32 scans, and refined the lowest, which it also tried at 24 other places. Another learned potential climbed from 32 copies of the lowest tops. DFT tried 4 of the lowest paths, and a lower one may exist. Moves between sites and conformers are taken to be faster than the step. One calculator jumped between all these structures, which is the likely cause of any warning on its trajectory's energy.", "known_errors": ["Against 15 barriers of small molecules on Ru, Rh, Ir and NiAl, derived from measurements (three are those of functionals that match molecular beams, one of them RPBE), the mean absolute error was 0.41 eV (46% of the mean size) in rev-vdW-DF2, 0.50 (55%) in r²SCAN+rVV10, 0.35 (39%) in optB88-vdW and 0.16 (18%) in RPBE. On average rev-vdW-DF2 put the 7 from the gas 0.56 eV (77%) too low, the 5 splittings on the surface 0.29 eV (31%) too low and the 3 recombinations 0.28 eV (22%) too high. In rev-vdW-DF2, 29 differences between them of over 0.2 eV (0.87 on average) were 58% off, and 86% had the right sign. So rev-vdW-DF2 missed our pass mark (0.2 eV and 25%, with differences under 50% off and 85% right in sign). RPBE met it. Trends between faces are barely tested. No measured case had a halogen, a precursor or a large ligand, or was on Mo or a silicide.", "In all 26 whole reactions that were checked against tabulated enthalpies (of metal halides, carbonyls and RuO₄), all four methods put the way from the gaseous precursor to the film too far uphill, by a mean 1.6 to 1.9 eV a molecule (47% to 57% of the mean size). Their spread doesn't show this error, and how it's shared among the steps is unknown.", "A random 162 steps were searched again on PET-MAD alone, about three times as hard and from another seed. In rev-vdW-DF2 its top was over 0.1 eV lower (about 14% of a typical barrier) in 24, and that much higher in 11. Only 10 of the lower ones were converged saddles that lead to the products, and those were at most 0.5 eV lower.", "As a test of the program alone, VASP made r²SCAN+rVV10 single points on the same structures for 1099 steps of smaller fragments without spin. Its barriers differed from our DFT code's by a mean 0.004 eV (0.6% of their mean size), and by at most 0.03."], "outcome": "The top is a saddle that was converged on DFT's forces, with a negative curvature along its mode. DFT relaxations from its two sides gave the structures before and after it. Those could stop at 0.05 eV/Å, so either may be a shelf and no true minimum.", "top_above_the_reactants_eV": {"rev-vdW-DF2": 1.09, "r²SCAN+rVV10": 1.11, "optB88-vdW": 1.12, "RPBE": 1.48, "range": "0.39 eV, 32% of their mean size (0.03 eV without RPBE)"}, "reaction_energy_eV": {"rev-vdW-DF2": 0.68, "r²SCAN+rVV10": 0.74, "optB88-vdW": 0.67, "RPBE": 1.04, "range": "0.37 eV, 47% of their mean size (0.07 eV without RPBE)", "signs": "agree"}, "rates": {"about": "By transition-state theory, at kT/h over the highest in free energy of the top and the two sides, with no tunnelling, diffusion or count of equivalent paths. Where two fragments meet, a constant is per site, and is to be multiplied by both coverages. The adsorbate's atoms vibrate harmonically on a rigid slab, with imaginary modes and those under 50 cm⁻¹ raised to that, which understates the entropy of what is loosely bound.", "°C": [200, 300, 400], "forward": {"rev-vdW-DF2_zero_point_change_to_the_top_eV": -0.04, "rev-vdW-DF2_prefactor_over_the_top_at_300_°C_per_s": "5.7e+11", "log10_rate_constant_per_s": {"rev-vdW-DF2": [0.6, 2.5, 3.9], "r²SCAN+rVV10": [0.4, 2.4, 3.8], "optB88-vdW": [0.3, 2.3, 3.7], "RPBE": [-3.6, -0.9, 1.0], "range": [4.2, 3.4, 2.9], "range_without_RPBE": [0.3, 0.2, 0.2]}}, "backward": {"rev-vdW-DF2_zero_point_change_to_the_top_eV": -0.04, "rev-vdW-DF2_prefactor_over_the_top_at_300_°C_per_s": "3.2e+12", "log10_rate_constant_per_s": {"rev-vdW-DF2": [8.5, 9.2, 9.7], "r²SCAN+rVV10": [9.1, 9.7, 10.1], "optB88-vdW": [8.1, 8.9, 9.4], "RPBE": [8.3, 9.0, 9.5], "range": [1.0, 0.8, 0.7], "range_without_RPBE": [1.0, 0.8, 0.7]}}}, "in_rev-vdW-DF2": {"apart": {"Ir(C2H4)*": "Ir to 3 Ir", "Ir*": "Ir to 3 Ir", "C2H4*": "C to 1 Ir (×2)"}, "along_the_path": {"before": {"eV_against_the_top_on_the_structures_mesh": -0.43, "parting_Ir1–C5_Å": 2.02, "bonded": "Ir to 3 Ir; C to 1 Ir"}, "top": {"eV_against_the_top_on_the_structures_mesh": 0.0, "parting_Ir1–C5_Å": 2.36, "bonded": "Ir to 3 Ir; C to 1 Ir (×2)"}, "after": {"eV_against_the_top_on_the_structures_mesh": -0.06, "parting_Ir1–C5_Å": 2.93, "bonded": "Ir to 3 Ir; C to 1 Ir (×2)"}}, "at_the_top": {"bonds_to_the_slab_Å": {"Ir1–Ir(s)": [2.43, 2.47, 2.54], "C2–Ir(s)": [2.14], "C5–Ir(s)": [2.24]}, "own_bonds_Å": {"C2–H3": 1.09, "C2–H4": 1.09, "Ir1–C5": 2.36, "C2–C5": 1.44, "C5–H6": 1.09, "Ir1–H7": 1.89, "C5–H7": 1.17}, "bader_charge_e": -0.05, "bader_charges_e": {"Ir1": 0.01, "C2": -0.08, "H3": 0.05, "H4": 0.06, "C5": -0.16, "H6": 0.07, "H7": 0.0}, "work_function_eV": {"clean": 5.75, "with_it": 4.88}, "d_band_centre_of_the_bonded_atoms_when_clean_eV": -2.13, "largest_move_of_a_slab_atom_Å": 0.33, "wavenumbers_cm-1": "79i 91 100 114 159 219 320 444 677 803 886 971 1053 1147 1265 1327 1422 2152 3004 3057 3085", "structure_Å": "Ir1 0.00 0.00 1.84; C2 -3.21 1.44 2.37; H3 -3.74 0.52 2.62; H4 -3.74 2.36 2.66; C5 -1.77 1.45 2.42; H6 -1.28 2.38 2.69; H7 -1.39 0.52 3.02; Ir(s) 1.62 -0.91 0.10; Ir(s) 0.21 1.63 0.00; Ir(s) -1.31 -0.96 0.03; Ir(s) -2.56 1.50 0.33"}}, "run_times": ["a search for a fragment's poses with the learned potential PET-MAD (103 atoms): 901 s on 16 vCPUs (Intel Xeon).", "a search for a step's saddles with the learned potential PET-MAD (103 atoms): 1,988 s on 16 vCPUs (AMD EPYC).", "rev-vdW-DF2 search for a saddle and its ends in our DFT code, with the learned potential PET-MAD choosing the steps, 2 runs (103 atoms): 994 to 2,328 s each on 16 vCPUs (AMD EPYC).", "rev-vdW-DF2 relaxation of a slab in our DFT code (96 atoms): 58 s on 16 vCPUs (AMD EPYC).", "rev-vdW-DF2 single point on a slab in our DFT code, with a search for lower electronic states, 3 runs (96 to 103 atoms): 30 to 566 s each on 16 vCPUs (AMD EPYC).", "r²SCAN+rVV10 single point on a slab in our DFT code, with a search for lower electronic states, 2 runs (96 to 103 atoms): 206 to 346 s each on 16 vCPUs (AMD EPYC).", "optB88-vdW single point on a slab in our DFT code, with a search for lower electronic states, 2 runs (96 to 103 atoms): 52 to 130 s each on 16 vCPUs (AMD EPYC).", "RPBE single point on a slab in our DFT code, with a search for lower electronic states, 2 runs (96 to 103 atoms): 39 to 88 s each on 16 vCPUs (AMD EPYC).", "searches for saddles and their ends with a learned potential, and not DFT (103 atoms): 26 s on one shared H100.", "rev-vdW-DF2 force constants of an adsorbate by finite differences in our DFT code, 2 runs (103 atoms): 730 to 760 s each on 16 vCPUs (AMD EPYC)."]}